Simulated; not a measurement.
{"formula": "Nb3Rh4Pd", "space_group": "Pmma", "property": "Bader charges", "method": {"name": "r²SCAN, with Bader's analysis of the density", "program": "our DFT code", "known_error": "In our tests on over 100 crystals, our DFT code's and VASP's mean charges of an element differed by 0.01 e in the median, and by about 0.3 e at most, in perchlorates, where our DFT code's match a calculation with all the electrons."}, "notes": ["Sites are numbered by element in the order of the structure's list, and are given only where an element's atoms differ by 0.05 e or more.", "A Bader charge is not an oxidation state: in a salt it's usually smaller, and in an alloy it also counts how the atoms share the space.", "Our own script averages the atoms' charges, and gives any maximum of the density on a bond between two like atoms of a non-metal or metalloid to those atoms.", "Electrons between the atoms, as in an electride, count as an atom's unless the density has a maximum there."], "structure": {"cell": {"a": 8.948, "b": 5.642, "c": 4.817}, "sites": [["Nb", "2a", 0, 0, 0], ["Nb", "2e", 0.25, 0, 0.3698], ["Nb", "2f", 0.25, 0.5, 0.3309], ["Rh", "4h", 0, 0.251, 0.5], ["Rh", "4k", 0.25, 0.2572, 0.8462], ["Pd", "2b", 0, 0.5, 0]], "relaxed_in": "r²SCAN", "starting_structure": "a calculated one from the Alexandria database"}, "values": {"mean_charges_e": {"Nb": 1.16, "Rh": -0.76, "Pd": -0.47}, "charges_of_unlike_sites_e": {"Nb1": 1.22, "Nb2": 1.07, "Nb3": 1.2}, "mean_basin_volumes_Å3": {"Nb": 13.2, "Rh": 16.6, "Pd": 15.5}}, "ground_state": {"method": "r²SCAN", "program": "our DFT code", "energy_above_hull_meV_per_atom": 49, "magnetic_order": "none"}, "run_times": {"this_property": ["Our DFT code, r²SCAN single point with Bader charges (16 atoms, 392 k-points): 32 s on 16 vCPUs (Intel Xeon)."]}}